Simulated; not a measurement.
{"formula": "ZrNiRhSi2", "space_group": "I-4m2", "property": "electric field gradients and quadrupole couplings", "method": {"name": "r²SCAN", "program": "our DFT code", "known_error": "In our tests on 74 crystals, none a known magnet or with a U, 83 quadrupole couplings lay typically 10% from the measured ones, but small ones can be far off, and in four salts with nearly degenerate d orbitals Fe's Mössbauer splittings were mostly 1.6 to 3 times too large."}, "notes": ["The gradients are for atoms at rest. Vzz is the tensor's principal value of largest size. A coupling is the size of eQVzz/h, for the isotope's tabulated quadrupole moment Q (Stone, IAEA, INDC(NDS)-0833, 2021).", "The gradient at Ni is less sure than the known error says. In our repeats of gradients over 0.3 × 10²¹ V/m² that passed our other checks, our DFT code's and VASP's sizes differed by over a quarter at 17 of 48 sites of Ni and 12 of 44 of Ir, against 4% of all others.", "The gradients are those of the magnetic state, whose order, uneven filling of the orbitals or slight distortion can give a site a gradient or an asymmetry that the structure's symmetry forbids. Where it makes a site's atoms differ, the largest is given. An NQR line leaves out the hyperfine field of that order, which would split it."], "caution": "Some of these results are doubtful; see the notes after them.", "structure": {"cell": {"a": 3.789, "c": 10.026}, "sites": [["Zr", "2a", 0, 0, 0], ["Ni", "2c", 0, 0.5, 0.25], ["Rh", "2d", 0, 0.5, 0.75], ["Si", "4e", 0, 0, 0.3848]], "relaxed_in": "r²SCAN", "starting_structure": "a calculated one from the Open Quantum Materials Database"}, "values": {"sites": {"Zr": {"Vzz_1e21_V_per_m2": 0.43, "asymmetry": 0.18, "isotope": "91Zr", "quadrupole_coupling_size_MHz": 1.82, "highest_NQR_line_MHz": 0.543}, "Ni": {"Vzz_1e21_V_per_m2": 1.17, "asymmetry": 0.18, "Vzz_axis": "along c", "isotope": "61Ni", "quadrupole_coupling_size_MHz": 4.59, "highest_NQR_line_MHz": 2.3}, "Rh": {"Vzz_1e21_V_per_m2": 0.17, "asymmetry": 0.4}, "Si": {"Vzz_1e21_V_per_m2": -0.91, "asymmetry": 0.06}}}, "ground_state": {"method": "r²SCAN", "program": "our DFT code", "energy_above_hull_meV_per_atom": 29, "magnetic_order": "antiferromagnetic", "kind_of_order_is_decided_in_this_method": false}, "notes_on_the_results": {"notes": ["By Löwdin's projections, Ni's d orbitals hold 8.86 electrons, and dxy + dx²−y² − (dxz + dyz)/2 − dz² is −0.03, with z along the axis of Vzz. These counts move charge from anions to cations, so they compare only between sites with like neighbours, and to about 0.03 electron. A positive imbalance makes Vzz more positive, but uneven p orbitals, which aren't counted, often outweigh it.", "At Zr, Rh and Si, a coarser mesh of k-points may change the gradient by up to a quarter, or by 0.04 × 10²¹ V/m² where it is small.", "The remaining notes are on the crystal's structure and ground state.", "The magnetic order is undecided, since the lowest states are too close to rank with confidence. Only some starts reach its moments, and DFT often gives such a metal moments that the real one lacks, so this one's may not be real."]}, "run_times": {"this_property": ["Our DFT code, r²SCAN single point with electric field gradients, 2 runs (10 atoms, spin-polarised): 55 s (1,400 k-points) and 61 s (2,700 k-points) on 16 vCPUs (AMD EPYC).", "Our DFT code, r²SCAN single point (10 atoms, 600 k-points, spin-polarised): 47 s on 16 vCPUs (AMD EPYC).", "Together these used 43 vCPU-minutes."]}}